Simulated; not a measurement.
{"material": "amorphous Ti₆₃Hf₃₇ oxide", "family": "amorphous high-κ oxides", "design": {"base": "Hf", "second": "Ti", "second_percent": 63, "third": null, "third_percent": 0, "fourth": null, "fourth_percent": 0, "nitrogen": 0}, "nominal_atomic_percent": {"Hf": 12.33, "O": 66.67, "Ti": 21.0}, "method": "One cell of this glass, which learned potentials quenched from the melt and DFT then relaxed. One cell's values scatter about the glass's. Springs kept the hot anions from pairing. So fast a quench leaves more disorder than a real glass has, and the composition may really crystallise or unmix. VASP then calculated the cells in r²SCAN+rVV10 at one k-point, without spin. A cell counts as relaxed if no force is over 0.15 eV/Å. A learned potential proposes how the ions follow a strain or a field, and directions in which it slides are pinned. That can leave one cell's modulus a fifth too high. The moduli are Voigt's averages, an upper bound. Neighbours are counted within 1.32 times the cation's usual distance to its three nearest anions, and their means are over the cations. The mean bond length averages each kind of bond's median. The formation energy is from the elements' crystals and molecules, whose runs had their own cutoff and k-meshes, with no correction. The electrons' responses are plain r²SCAN's. The spectrum is of independent electrons on a finer mesh, with the empty bands raised by HSE06's shift. Tauc's line is fitted where α is 30,000 to 200,000 per cm, and no gap is given where it ends well below the cells' lowest transitions. The index is at 633 nm, from ε∞ in a finite field, with that spectrum's dispersion.", "check_against_measurements": {"summary": "Against measurements on dense films and bulk glasses of oxides and oxynitrides, this method's mean error, and its root-mean-square error in a change, were: density 1% low and 5% (45 cases); Young's modulus 18% low and 21% (29 cases); index 1% high and 3% (34 cases); dielectric constant κ 3% low and 37% (76 cases); Tauc gap 13% low and 23% (31 cases, and 1 with no value). Over amorphous materials of all sorts, they were 1% high and 2% for 50 bond lengths, and 1% high and 13% for 53 coordination numbers. No formation energy or thermal conductivity was compared.", "properties": {"density": {"bar": "met", "least_change_taken_as_resolved": "12%"}, "Young's modulus": {"bar": "missed, with an error in a change of 21% (23% among films), against a bar of 11% and 64% for predicting no change", "least_change_taken_as_resolved": "26%"}, "refractive index": {"bar": "missed, with an error in a change of 4.1% among films, against a bar of 3.5% and 19% for predicting no change", "least_change_taken_as_resolved": "7%"}, "dielectric constant κ": {"bar": "missed, with an error in a change of 37% (45% among films), against a bar of 15% and 90% for predicting no change", "least_change_taken_as_resolved": "57%"}, "Tauc gap": {"bar": "missed, with an error in a change of 23%, against a bar of 9% and 39% for predicting no change", "least_change_taken_as_resolved": "26%"}, "mean bond length": {"bar": "missed, with an error in a change of 2.7% among films, against a bar of 2% and 22% for predicting no change", "least_change_taken_as_resolved": "4%"}, "mean coordination number": {"bar": "missed, with an error in a change of 13% (15% among films), against a bar of 10% and 69% for predicting no change", "least_change_taken_as_resolved": "17%"}}}, "atoms_in_the_cell": {"Hf": 13, "O": 68, "Ti": 21}, "density_g_per_cm3": 6.081, "youngs_modulus_gpa": 118.964, "mean_coordination": 5.853, "mean_bond_length_angstrom": 2.006, "formation_energy_ev_per_atom": -3.442, "static_dielectric_constant": 22.599, "refractive_index": 2.272, "tauc_gap_ev": 4.107, "bulk_modulus_gpa": 97.4, "shear_modulus_gpa": 45.881, "electronic_dielectric_constant": 4.91, "hse06_gap_between_levels_at_gamma_ev": 4.072, "failures": [], "structure_from_the_learned_potential": {"cubic_cell_side_angstrom": 10.674, "positions_angstrom": {"Hf": [[6.301, 4.603, 0.627], [0.17, 6.245, 1.211], [7.799, 9.525, 8.411], [5.113, 0.45, 7.146], [7.374, 4.168, 6.137], [1.508, 10.23, 3.779], [3.233, 7.567, 1.588], [5.856, 5.605, 3.571], [10.533, 4.912, 7.301], [9.688, 1.893, 7.158], [4.138, 5.344, 6.436], [6.233, 8.524, 5.593], [3.525, 10.033, 9.606]], "O": [[6.824, 7.767, 7.457], [0.779, 0.973, 7.732], [2.291, 3.234, 9.11], [4.475, 9.108, 1.975], [1.173, 3.434, 3.434], [3.935, 0.726, 0.314], [0.851, 0.679, 2.06], [0.644, 7.888, 0.124], [9.257, 5.788, 10.617], [2.128, 8.679, 8.195], [3.193, 0.565, 7.892], [7.305, 2.44, 4.393], [8.193, 8.299, 4.913], [2.416, 8.436, 4.419], [4.507, 6.269, 2.311], [9.953, 2.054, 0.331], [2.096, 1.266, 4.719], [5.921, 2.526, 0.223], [0.857, 6.079, 8.482], [4.202, 4.121, 0.496], [9.534, 9.834, 0.625], [6.224, 9.562, 3.901], [8.158, 3.708, 1.198], [6.893, 10.206, 6.697], [8.59, 5.527, 7.385], [6.118, 3.774, 2.594], [0.455, 4.218, 0.695], [9.619, 2.593, 3.043], [3.019, 5.141, 4.611], [1.352, 10.328, 9.905], [9.365, 0.434, 5.883], [5.248, 6.78, 5.206], [5.192, 2.198, 8.203], [10.505, 7.408, 4.669], [1.94, 9.186, 2.035], [3.783, 2.909, 3.273], [2.251, 5.983, 0.215], [6.982, 8.922, 1.1], [5.38, 1.196, 2.558], [1.655, 6.579, 2.66], [7.789, 0.88, 1.739], [3.44, 8.138, 10.316], [3.266, 3.393, 6.45], [5.513, 4.143, 5.136], [7.302, 0.655, 9.61], [5.326, 9.881, 8.811], [7.684, 2.503, 7.429], [2.338, 2.606, 1.137], [9.916, 5.347, 3.011], [8.16, 7.905, 9.549], [7.776, 5.583, 4.595], [2.606, 6.86, 6.313], [9.446, 0.188, 8.782], [4.82, 1.367, 5.386], [7.087, 6.153, 1.993], [1.017, 9.648, 6.118], [0.544, 5.226, 5.371], [7.431, 4.08, 9.571], [9.623, 8.889, 7.408], [9.92, 3.496, 8.7], [4.367, 9.33, 6.224], [9.316, 3.532, 5.762], [6.053, 5.196, 7.411], [10.318, 9.856, 3.808], [0.788, 3.072, 6.738], [9.307, 7.532, 2.011], [3.627, 5.904, 8.388], [6.394, 6.336, 10.208]], "Ti": [[6.654, 2.369, 9.122], [9.339, 3.99, 10.394], [2.379, 6.895, 9.132], [7.783, 7.429, 0.695], [7.831, 2.487, 2.57], [2.439, 4.091, 0.034], [2.657, 8.672, 6.293], [8.786, 0.653, 0.142], [0.677, 9.595, 0.734], [10.268, 4.036, 4.177], [2.263, 2.266, 7.627], [9.025, 6.947, 3.793], [4.346, 2.177, 1.249], [9.718, 9.376, 5.46], [0.543, 2.383, 1.793], [5.943, 10.016, 2.244], [7.211, 6.318, 8.485], [1.743, 6.504, 4.517], [2.601, 3.012, 4.598], [0.446, 9.908, 8.102], [5.456, 2.368, 4.117]]}}, "structure_relaxed_by_dft": {"cubic_cell_side_angstrom": 10.642, "positions_angstrom": {"Hf": [[6.17, 4.664, 0.706], [0.223, 6.208, 1.218], [7.664, 9.519, 8.428], [5.122, 0.509, 7.114], [7.325, 4.169, 6.148], [1.521, 10.203, 3.725], [3.315, 7.497, 1.571], [5.833, 5.615, 3.586], [10.473, 4.864, 7.27], [9.601, 1.845, 7.178], [4.111, 5.338, 6.423], [6.239, 8.541, 5.574], [3.533, 9.969, 9.54]], "O": [[6.776, 7.774, 7.44], [0.759, 0.934, 7.728], [2.203, 3.194, 9.039], [4.568, 8.941, 2.138], [1.16, 3.405, 3.393], [3.982, 0.641, 0.327], [0.786, 0.655, 2.046], [0.712, 7.83, 0.083], [9.251, 5.811, 10.598], [2.154, 8.635, 8.171], [3.194, 0.539, 7.853], [7.273, 2.419, 4.371], [8.172, 8.223, 4.896], [2.406, 8.425, 4.398], [4.63, 6.058, 2.032], [9.845, 2.067, 0.33], [2.092, 1.274, 4.687], [5.949, 2.541, 0.318], [0.834, 6.046, 8.439], [4.163, 4.025, 0.393], [9.531, 9.77, 0.561], [6.346, 9.681, 3.927], [8.09, 3.797, 1.232], [6.891, 10.223, 6.671], [8.544, 5.526, 7.371], [6.101, 3.786, 2.633], [0.433, 4.18, 0.701], [9.577, 2.593, 3.028], [3.07, 5.18, 4.533], [1.377, 10.287, 9.875], [9.353, 0.425, 5.839], [5.234, 6.818, 5.147], [5.118, 2.214, 8.255], [10.466, 7.312, 4.677], [2.034, 9.187, 1.986], [3.773, 2.924, 3.22], [2.242, 5.91, 0.214], [7.011, 8.96, 1.069], [5.335, 1.183, 2.571], [1.713, 6.591, 2.636], [7.751, 0.867, 1.743], [3.48, 8.091, 10.295], [3.188, 3.448, 6.426], [5.473, 4.148, 5.142], [7.233, 0.684, 9.609], [5.362, 9.835, 8.764], [7.59, 2.489, 7.419], [2.313, 2.546, 1.11], [9.922, 5.321, 3.002], [8.15, 7.879, 9.501], [7.746, 5.512, 4.582], [2.601, 6.857, 6.273], [9.351, 0.213, 8.728], [4.735, 1.458, 5.409], [7.156, 6.259, 2.114], [1.013, 9.597, 6.117], [0.609, 5.129, 5.36], [7.354, 4.135, 9.566], [9.582, 8.859, 7.389], [9.832, 3.485, 8.678], [4.38, 9.363, 6.167], [9.258, 3.527, 5.774], [6.003, 5.226, 7.392], [10.319, 9.742, 3.787], [0.721, 3.007, 6.72], [9.381, 7.538, 1.999], [3.577, 5.869, 8.368], [6.414, 6.37, 10.247]], "Ti": [[6.597, 2.408, 9.149], [9.239, 4.017, 10.371], [2.332, 6.863, 9.119], [7.828, 7.448, 0.708], [7.788, 2.498, 2.541], [2.389, 4.027, 10.638], [2.675, 8.677, 6.266], [8.743, 0.625, 0.146], [0.712, 9.533, 0.719], [10.222, 4.0, 4.188], [2.218, 2.227, 7.558], [8.976, 6.891, 3.741], [4.311, 2.136, 1.24], [9.684, 9.328, 5.447], [0.512, 2.374, 1.775], [5.976, 10.003, 2.264], [7.189, 6.32, 8.486], [1.734, 6.509, 4.511], [2.594, 3.031, 4.552], [0.429, 9.836, 8.066], [5.44, 2.379, 4.105]]}}, "run_times": ["melt and quench on the learned potential PET-MAD-S 1.6 (with VASP's single points, to correct its pressure), 6 runs (99 to 102 atoms): 4,185 to 6,986 s each on 4 vCPUs (AMD EPYC, Intel Xeon).", "r²SCAN+rVV10 relaxation in VASP, 6 runs (99 to 102 atoms): 314 to 2,477 s each on 16 vCPUs (AMD EPYC, Intel Xeon).", "r²SCAN response to a field in VASP, 4 runs (99 to 102 atoms): 1,323 to 2,208 s each on 16 vCPUs (AMD EPYC).", "r²SCAN+rVV10 force constants in VASP, 4 runs (99 to 102 atoms): 725 to 1,186 s each on 16 vCPUs (AMD EPYC, Intel Xeon).", "r²SCAN+rVV10 elastic constants in VASP, 5 runs (99 to 102 atoms): 1,521 to 6,942 s each on 16 vCPUs (AMD EPYC).", "HSE06 levels in VASP, 4 runs (99 to 102 atoms): 213 to 322 s each on 16 vCPUs (AMD EPYC).", "r²SCAN optical spectrum in VASP, 4 runs (99 to 102 atoms): 622 to 1,019 s each on 16 vCPUs (AMD EPYC).", "r²SCAN+rVV10 elastic constants in VASP, with no result: 3,356 s on 16 vCPUs (Intel Xeon)."]}